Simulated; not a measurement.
{"formula": "SrAuSn4", "space_group": "Cmcm", "property": "relaxed structure and formation energy", "method": {"name": "r²SCAN", "program": "dft", "known_error": "On alloys and other crystals with few anions or none in our tests, it missed measured formation enthalpies by 0.05 eV per atom and volumes by 1.5% on average. Its competing phases and elements may have used any of our builds. Put on one zero, their energies agreed within 0.13 meV per atom in nine of ten, but about one magnetic run in fifty ended in another state."}, "notes": ["The values with spin–orbit coupling rest on a further run, with no atom moved. All the others leave it out.", "The hull is built from a list of measured and predicted phases of these elements, in the same method. Most of those were relaxed by a learned potential and then loosely by DFT, which in a few left the potential's cell as it was.", "In our tests the cohesive energies of 22 transition metals missed by 0.4 eV per atom on average, and a compound carries its elements' errors in proportion.", "The states at the Fermi level are averaged over about 0.1 eV.", "A label such as Sn1 counts that element's sites, in the structure's order.", "The formation energy is relative to fcc Sr (ferromagnetic in r²SCAN, unlike the real metal; the moments lower that metal by about 8 meV per Sr atom), fcc Au and grey Sn.", "Our list of phases has no other structure of this formula, so none was compared.", "r²SCAN puts grey tin, the reference for Sn, about 0.1 eV per atom too far below white tin, the metal (against the real difference in Mehl et al., arXiv:2010.07168). So a metal's formation energy can be about 0.1 eV too high for each Sn atom, as our fit to measured intermetallics also finds, with a wide scatter. That changes its energy above the hull only where elemental Sn is a competing phase."], "caution": "Some of these results are doubtful; see the notes after them.", "values": {"formation_energy_eV_per_atom": -0.304, "energy_above_hull_meV_per_atom": 103, "cohesive_energy_eV_per_atom": 3.35, "band_gap_eV": 0.0, "states_at_fermi_level_per_eV_per_atom": 0.41, "unenhanced_sommerfeld_coefficient_mJ_per_K2_per_mol_of_atoms": 0.97, "density_g_per_cm3": 7.59, "volume_Å3_per_atom": 27.7, "magnetic_order": "none", "formation_energy_with_spin_orbit_eV_per_atom": -0.31, "band_gap_with_spin_orbit_eV": 0.0, "states_at_fermi_level_with_spin_orbit_per_eV_per_atom": 0.42, "dimensions_of_bonding": 3, "is_polar": false, "nearest_neighbours_Å": {"Au–Sn": 2.77, "Sn–Sn": 3.15, "Sr–Sn": 3.45}, "neighbours": {"Sr": "11 Sn at 3.45 to 3.66 Å", "Au": "7 Sn (1 at 2.77, 4 at 2.83 and 2 at 2.97 Å)", "Sn1": "6 Sn (4 at 3.15 and 2 at 3.36 Å) and 4 Sr at 3.56 Å", "Sn2": "1 Au at 2.77 Å, 4 Sn at 3.15 Å and 3 Sr (2 at 3.45 and 1 at 3.66 Å)", "Sn3": "3 Au (2 at 2.83 and 1 at 2.97 Å), 4 Sn (2 at 3.23, 1 at 3.25 and 1 at 3.47 Å) and 2 Sr at 3.51 Å"}, "shortest_distances_of_other_pairs_Å": {"Sr–Au": 3.92}, "lowest_mixture_of_other_formulas": [{"formula": "SrAuSn", "space_group": "Pnma", "share_of_atoms": 0.5, "formation_energy_eV_per_atom": -0.815, "structure_is_from": "the Materials Project"}, {"formula": "Sn", "share_of_atoms": 0.5}], "energy_above_that_mixture_meV_per_atom": 103}, "structure": {"cell": {"a": 4.456, "b": 22.189, "c": 6.723}, "sites": [["Sr", "4c", 0, 0.4005, 0.25], ["Au", "4c", 0, 0.6904, 0.25], ["Sn", "4a", 0, 0, 0], ["Sn", "4c", 0, 0.5653, 0.25], ["Sn", "8f", 0, 0.1974, -0.0082]], "relaxed_in": "r²SCAN", "before_relaxation": {"source": "a calculated one from the Alexandria database", "space_group": "Cmcm", "cell": {"a": 4.7, "b": 19.698, "c": 7.247}, "sites": [["Sr", "4c", 0, 0.3845, 0.25], ["Au", "4c", 0, 0.7051, 0.25], ["Sn", "4a", 0, 0, 0], ["Sn", "4c", 0, 0.561, 0.25], ["Sn", "8f", 0, 0.1857, 0.0295]]}}, "notes_on_the_results": {"notes": ["DFT reaches this structure both by itself and after a learned potential has taken the relaxation's first steps. No distortion of lower symmetry was looked for, except any that an order of spins or orbitals brings, so the crystal may be unstable against one.", "The crystal's relaxation moved far from the starting structure.", "No moments survive from a start with parallel spins."]}, "run_times": {"relaxation_and_ground_state": ["The learned potential PET-MAD, first guess at the structure, which DFT may not use (12 atoms): 12 s on 4 vCPUs (AMD EPYC).", "r²SCAN single point, 3 runs (12 atoms): from 20 s (120 k-points, light settings) to 25 s (36 k-points, spin-polarised) on 4 vCPUs (Intel Xeon), summing to 66 s.", "r²SCAN single point, 2 runs (12 atoms): 7 s (120 k-points, spin-polarised, light settings) and 8 s (288 k-points) on 16 vCPUs (AMD EPYC).", "r²SCAN relaxation, 2 runs (12 atoms): 16 s (120 k-points, 6 steps) and 24 s (288 k-points, 5 steps) on 16 vCPUs (AMD EPYC).", "r²SCAN relaxation, 2 runs (12 atoms, 48 k-points): 17 s (2 steps) and 54 s (9 steps) on 4 vCPUs (Intel Xeon).", "r²SCAN single point with band energies (12 atoms, 162 k-points, bands at 150 k-points): 18 s on 16 vCPUs (Intel Xeon).", "r²SCAN single point with density of states (12 atoms, 100 k-points, 800-point k-mesh for the density of states): 9 s on 16 vCPUs (AMD EPYC).", "r²SCAN+SOC single point with density of states (12 atoms, 100 k-points, 800-point k-mesh for the density of states): 32 s on 16 vCPUs (AMD EPYC).", "Together these used 40 vCPU-minutes."]}}